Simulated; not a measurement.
{"formula": "Hf3AuCN", "space_group": "P-3m1", "property": "electric field gradients and quadrupole couplings", "method": {"name": "r²SCAN", "program": "dft", "known_error": "These runs use's own PAW data, which differ from the ground state's."}, "notes": ["The gradients are for atoms at rest. Vzz is the tensor's principal value of largest size. A coupling is the size of eQVzz/h, for the isotope's tabulated quadrupole moment Q (Stone, IAEA, INDC(NDS)-0833, 2021). A site's number counts its element's sites in the structure's order.", "Spin–orbit coupling is left out, which can move the gradients at and beside Hf and Au. In our tests it moved some heavy elements' by next to nothing, and Bi's in Bi₂Se₃ by over half."], "values": {"sites": {"Hf1": {"Vzz_1e21_V_per_m2": 0.78, "asymmetry": 0.0, "isotope": "177Hf", "quadrupole_coupling_size_MHz": 63.7, "highest_NQR_line_MHz": 13.7}, "Hf2": {"Vzz_1e21_V_per_m2": -2.03, "asymmetry": 0.0, "isotope": "177Hf", "quadrupole_coupling_size_MHz": 165, "highest_NQR_line_MHz": 35.4}, "Hf3": {"Vzz_1e21_V_per_m2": 7.58, "asymmetry": 0.0, "isotope": "177Hf", "quadrupole_coupling_size_MHz": 618, "highest_NQR_line_MHz": 132}, "Hf4": {"Vzz_1e21_V_per_m2": 7.15, "asymmetry": 0.0, "isotope": "177Hf", "quadrupole_coupling_size_MHz": 583, "highest_NQR_line_MHz": 125}, "Au": {"Vzz_1e21_V_per_m2": -50.0, "asymmetry": 0.0, "Vzz_axis": "along c", "isotope": "197Au", "quadrupole_coupling_size_MHz": 661, "highest_NQR_line_MHz": 330}, "C": {"Vzz_1e21_V_per_m2": 0.27, "asymmetry": 0.0}, "N": {"Vzz_1e21_V_per_m2": -0.59, "asymmetry": 0.0, "isotope": "14N", "quadrupole_coupling_size_MHz": 0.294, "highest_NQR_line_MHz": 0.22}}}, "structure": {"cell": {"a": 3.271, "c": 19.113}, "sites": [["Hf", "1a", 0, 0, 0], ["Hf", "1b", 0, 0, 0.5], ["Hf", "2d", "1/3", "2/3", 0.133], ["Hf", "2d", "1/3", "2/3", 0.3643], ["Au", "2c", 0, 0, 0.2462], ["C", "2d", "1/3", "2/3", 0.5725], ["N", "2d", "1/3", "2/3", 0.9323]], "relaxed_in": "r²SCAN", "starting_structure": "a calculated one from the Open Quantum Materials Database"}, "ground_state": {"method": "r²SCAN", "program": "dft", "energy_above_hull_meV_per_atom": 85, "magnetic_order": "none"}, "notes_on_the_results": {"notes": ["By Löwdin's projections in the DFT code, Au's d orbitals hold 9.53 electrons, and dxy + dx²−y² − (dxz + dyz)/2 − dz² is +0.08, with z along the axis of Vzz. These counts move charge from anions to cations, so they compare only between sites with like neighbours, and to about 0.03 electron. A positive imbalance makes Vzz more positive, but uneven p orbitals, which aren't counted, often outweigh it.", "The gradient at Au is less sure than the known error says. Those of linear gold(I) were 11 to 38% too small, and those of square-planar gold(III) up to 1.9 mm/s off, most of all where the measured one is near zero.", "At Hf1, Hf2, Hf3, Hf4, C and N, a coarser mesh of k-points may change the gradient by up to a quarter, or by 0.04 × 10²¹ V/m² where it is small."]}, "run_times": {"this_property": ["r²SCAN single point with electric field gradients (12 atoms, 1,444 k-points): 84 s on 4 vCPUs (Intel Xeon).", "r²SCAN single point with electric field gradients on a coarser k-mesh as a check (12 atoms, 576 k-points): 55 s on 4 vCPUs (Intel Xeon).", "r²SCAN single point (12 atoms, 576 k-points): 71 s on 4 vCPUs (Intel Xeon).", "Together these used 14 vCPU-minutes."]}}